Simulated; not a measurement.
{"defect": "Sn in place of Ga", "place": "5.5 Å into the amorphous InGaZnO₄ from interface 2, amorphous InGaZnO₄ over amorphous Al₂O₃", "stack": "amorphous Al₂O₃ on amorphous InGaZnO₄", "series": ["Sn on the Ga site of amorphous InGaZnO₄ in a stack of amorphous Al₂O₃ on amorphous InGaZnO₄, by its depth at interface 2, amorphous InGaZnO₄ over amorphous Al₂O₃"], "model": "The clean cell has 270 atoms and is 11.0 × 11.0 Å in the plane. It repeats 14 Å of amorphous InGaZnO₄ and 11 Å of amorphous Al₂O₃, with no vacuum. The periodic stack has 14 Å of amorphous InGaZnO₄ and 11 Å of amorphous Al₂O₃, with two abrupt interfaces and no hydrogen. Both glasses were melted and quenched together, with walls to keep their cations from mixing, on the learned potential NEP89, and then annealed on the learned potential PET-MAD, while a restraint kept the layers from polarising along the normal. This one was chosen from 8 that r²SCAN relaxed, by their energies, gaps, built-in fields and odd coordinations. r²SCAN aged it by keeping whichever of 630 local disturbances lowered it, and relaxed its atoms and its period at a fixed area. The disorder of so small a cell leaves a built-in field of about 0.4 V/nm in the amorphous InGaZnO₄, in r²SCAN. It is one model of many possible local structures.", "method": "Plane-wave PAW DFT in our DFT code, with waves that fade out about a cutoff of 510 eV and end at 561, the one k-point (¼, ¼, ¼) and 0.01 eV of Gaussian smearing. The meta-GGA r²SCAN and the screened hybrid HSE06 each relaxed all the atoms, at a fixed lattice. The learned potential PET-MAD, which knows no charge, relaxed 46 starts near this site and proposed 18 forms. Rough neutral single points, and then the relaxed states' orbitals, suggested which charges could be stable with the Fermi level between about -0.2 and 2.9 eV on HSE06's scale below. No charge past ±4 was tried, nor past ±2 in a cell that differs from the clean one only by an O atom or an added H. r²SCAN relaxed the likeliest forms, and some that were built by rule, with the charge +1 or 0. In each charge that it held, it also relaxed any new form among the lowest two that another learned potential found from those forms and 32 or more distortions. That search had two rounds, whose starts and forms are counted together, repeats included. The second had more and other distortions, and handed up to twice as many forms to r²SCAN. HSE06 relaxed the lowest of them and further starts, with the charge +1 or 0. Each charge's lowest state was then solved again, in every functional, with a free spin and a search for lower electronic states. A charge counts only if it stays at the defect. Its periodic images are removed by this study's own solution of Komsa and Pasquarello's model, with a Gaussian charge and a fitted dipole between layers of calculated permittivity, lined up at the far atoms. As a check, HSE06 relaxed each state again in a cell of twice the area, without that search. A layer's band edges are calculated apart, in the same functional on a k-mesh, and lined up by the potential at its inner atoms. They are the bulk material's, and lack a thin layer's confinement, though a monolayer's are those of the lone sheet. A crystal's have r²SCAN's shift from spin–orbit coupling, which nothing else has, and a glass's lie in the tails of its bands. No energy has vibrations or temperature.", "known_errors": "Against 10 measured levels of dangling bonds at Si and SiC under SiO₂, HSE06 was 0.58 eV off on average (28% of the gap). That failed our check, as it did no better between like cases than predicting no change. On Si its +1/0 levels were on average 0.31 eV too low (28%), and its 0/−1 levels 0.13 eV too high (12%). On SiC those of a C adatom over a second-layer C, which may not be the measured centre, were 2.01 eV too high (62%). Against 46 measured levels of main-group defects in bulk crystals, placed in the middle of such stacks' channels, HSE06 gave a value for 43, and was 0.13 eV off on average (7% of the gap). That missed our marks, but beat predicting no change between like cases. Against 24 measured levels of transition metals placed likewise, HSE06 was 0.18 eV off on average (13% of the gap). That passed our check. Against 9 measured levels in insulators, which are less surely assigned, HSE06 gave a value for 7, and was 0.54 eV off on average (8% of the insulator's calculated gap), mostly too low. That missed our marks, but beat predicting no change between like cases. Against 36 measured valence offsets at insulators, HSE06 was 0.73 eV off on average (36% of their size), mostly too low. That missed our marks, but beat predicting no change between like cases. HSE06's isotropic hyperfine couplings were a median of 22% from 9 measured ones. That missed our marks, but beat predicting no change between like cases. This stack's HSE06 barrier for holes from amorphous InGaZnO₄ into amorphous Al₂O₃, as a mean over its interfaces, is 1.21 eV (127%) under one laboratory's measurement, and has the opposite sign, so which side's band edge is the higher is probably wrong here. A 4×4 k-mesh moved r²SCAN's formation energies of seven defects by up to 0.03 eV (about 1%) in a stack on Si that is 12 Å wide, and a Si vacancy's by 0.18 eV (about 5%) in one of 11 Å. The search for forms had one round unless the method says two, and it can miss a lower one, above all in a glass. After one round, a harder search put some charge over 0.1 eV lower in r²SCAN in 18 of 70 random defects, by 0.55 eV on average (19% of those formation energies) and up to 1.3. After two, a third round did so in 8 of 50 others, by 0.47 eV on average (23% of those formation energies) and up to 1.0. A state with fewer than two unpaired electrons had our DFT code's light search for lower electronic states, and its standard one lowered none of 180 such states. In 139 defects, VASP's r²SCAN levels on the same structures differed by 0.02 eV on average (0.8% of the first layer's HSE06 gap).", "notes": ["None of the other charges that were tried gave HSE06 a deep level in that range. This cell can't show a shallow level.", "In HSE06 the valence band of amorphous Al₂O₃ reaches into the gap of amorphous InGaZnO₄, to 0.08 eV, so a level or a Fermi level under that lies in that band."], "conventions": "Edges, levels and orbitals count from each functional's own valence edge of amorphous InGaZnO₄, where that layer comes nearest to the defect. A formation energy has the Fermi level there, and exchanges atoms with grey Sn and α-Ga. A solid element has its r²SCAN structure, a dense k-mesh, and no spin unless it's Cr, Mn, Fe, Co or Ni. A hybrid's energy for a metal is a doubtful zero, as the program often warned there of an unstable state, and its search lowered Co and Ni by 0.1 to 0.3 eV an atom. Atoms keep their numbers in the clean stack. The near atoms' places count from the defect's centre, with z across the layers. Each is at its periodic image nearest that, so a bond may cross the cell's edge. An IAO charge is an atom's charge in our DFT code's intrinsic atomic orbitals.", "the_site_in_the_clean_stack_in_HSE06": {"atoms": [{"atom": "Ga17", "bonds_angstrom": ["O 1.810", "O 1.862", "O 1.902", "O 1.980", "O 2.269"], "iao_charge": 1.06}]}, "band_edges_eV": {"HSE06": {"amorphous InGaZnO₄": {"valence": 0.0, "conduction": 2.62}, "amorphous Al₂O₃": {"valence": 0.08, "conduction": 5.51}}, "HISS": {"amorphous InGaZnO₄": {"valence": 0.0, "conduction": 3.55}, "amorphous Al₂O₃": {"valence": 0.01, "conduction": 6.51}}, "TASK": {"amorphous InGaZnO₄": {"valence": 0.0, "conduction": 2.47}, "amorphous Al₂O₃": {"valence": -0.04, "conduction": 6.08}}, "r²SCAN": {"amorphous InGaZnO₄": {"valence": 0.0, "conduction": 1.51}, "amorphous Al₂O₃": {"valence": 0.04, "conduction": 4.42}}}, "lowest held charges as the Fermi level rises through the gap of amorphous InGaZnO₄": {"HSE06": ["+1"], "HISS": ["+1"], "TASK": ["+1"], "r²SCAN": ["+1"]}, "charge_states": [{"charge": "+1", "formation_energy_eV": {"HSE06": -1.2, "HISS": -1.68, "r²SCAN": -0.46}, "in_HSE06": {"net_spin_moment_mu_B": 0, "atoms": [{"atom": "Sn271", "bonds_angstrom": {"O64": 1.936, "O243": 1.958, "O95": 1.994, "O238": 2.075, "O131": 2.14}, "iao_charge": 1.74}, {"atom": "In22", "bonds_angstrom": {"O231": 2.05, "O203": 2.073, "O77": 2.152, "O64": 2.204, "O131": 2.222}, "iao_charge": 1.25, "iao_charge_in_the_clean_stack": 1.23}, {"atom": "O65", "bonds_angstrom": {"Ga19": 1.801, "Zn46": 1.989, "In35": 2.262}, "bond_angles_degrees": [98.6, 122.4, 139.0], "iao_charge": -0.97, "iao_charge_in_the_clean_stack": -0.95}, {"atom": "In25", "bonds_angstrom": {"O106": 2.105, "O225": 2.126, "O122": 2.178, "O229": 2.191}, "bond_angles_degrees": [78.3, 90.6, 92.2, 112.5, 122.0, 124.8], "iao_charge": 1.32, "iao_charge_in_the_clean_stack": 1.31}, {"atom": "O117", "bonds_angstrom": {"Ga8": 1.879, "In39": 2.205, "In31": 2.375}, "bond_angles_degrees": [84.8, 111.7, 126.7], "iao_charge": -0.82, "iao_charge_in_the_clean_stack": -0.82}, {"atom": "In37", "bonds_angstrom": {"O203": 2.058, "O261": 2.112, "O242": 2.113, "O68": 2.212, "O218": 2.419}, "iao_charge": 1.2, "iao_charge_in_the_clean_stack": 1.18}, {"atom": "O100", "bonds_angstrom": {"Ga15": 1.821, "Zn57": 2.027, "Zn45": 2.03}, "bond_angles_degrees": [99.8, 103.4, 136.7], "iao_charge": -1.06, "iao_charge_in_the_clean_stack": -1.0}, {"atom": "In39", "bonds_angstrom": {"O102": 2.063, "O218": 2.11, "O70": 2.111, "O261": 2.191, "O117": 2.205}, "iao_charge": 1.24, "iao_charge_in_the_clean_stack": 1.25}], "new_bonds_angstrom": {"In21–O72": 2.35, "In37–O218": 2.42, "In39–O117": 2.2, "O64–Sn271": 1.94, "O95–Sn271": 1.99, "O131–Sn271": 2.14, "O238–Sn271": 2.08, "O243–Sn271": 1.96}, "broken_bonds_angstrom": {"In22–O65": 3.09, "In25–O117": 2.5, "In37–O100": 2.94, "In39–O72": 3.24}, "largest_move_of_a_host_atom_angstrom": {"within 5 Å": 0.72, "beyond": 0.63}, "included_correction_for_periodic_images_eV": 0.01, "near_atoms_angstrom": {"Sn271": [0.0, 0.0, 0.0], "O64": [1.0, -1.52, 0.66], "O243": [0.4, 1.92, -0.02], "O95": [-1.69, -0.14, 1.05], "O238": [-1.19, 0.35, -1.67], "O131": [1.3, -0.44, -1.64], "Zn58": [-0.83, 2.4, -1.61], "Ga19": [-0.02, -0.29, -3.0], "O245": [0.24, -0.43, 3.15], "In22": [1.91, -2.51, -1.09], "Ga13": [-1.45, 0.34, 3.07], "O75": [1.65, 2.07, 2.27], "In23": [-3.06, 1.6, 0.82], "In29": [0.64, -2.57, 2.41], "Zn50": [-0.16, 3.04, 1.94], "Zn45": [3.02, 0.45, -1.96], "Ga16": [-2.95, -0.37, -2.11], "O65": [-0.15, -2.05, -3.35], "O231": [0.39, -3.89, -1.13], "In35": [-1.39, -3.46, -2.09], "O242": [3.95, 0.13, 1.67], "O100": [4.27, -0.86, -1.04], "O261": [2.6, -1.98, 3.1], "O203": [3.17, -3.21, 0.39], "In37": [4.18, -1.97, 1.68], "O77": [3.1, -2.87, -2.85], "Zn57": [5.3, 0.42, 0.15], "Zn46": [1.07, -2.13, -4.93], "Ga15": [4.67, -2.06, -2.35], "O68": [-4.77, -2.7, 1.29], "O70": [2.13, -0.56, 5.23], "O218": [5.11, -1.37, 3.83], "In39": [3.56, -2.1, 5.06], "In31": [3.36, 0.74, 6.25], "O102": [3.96, -3.98, 5.82], "O117": [4.3, -1.31, 6.98], "O106": [2.03, -0.15, 8.31], "Ga8": [-4.9, -1.11, 7.5], "In25": [3.49, -1.24, 9.35], "O225": [3.73, -3.34, 9.09], "O122": [2.03, -2.02, 10.76], "O229": [4.7, -0.46, 11.0]}}, "change of HSE06's formation energy in a cell of twice the area, eV": 0.1, "higher_forms_without_the_electronic_search": {"HSE06": [{"eV_higher": 0.04, "net_spin_moment_mu_B": 0, "new_bonds_angstrom": {"Zn56–O224": 2.2, "O64–Sn271": 1.99, "O75–Sn271": 2.06, "O95–Sn271": 2.03, "O131–Sn271": 2.1, "O238–Sn271": 2.24, "O243–Sn271": 2.04}, "broken_bonds_angstrom": {"Zn50–O75": 2.92, "Zn56–O75": 3.17}}], "r²SCAN": [{"eV_higher": 0.05, "net_spin_moment_mu_B": 0, "new_bonds_angstrom": {"Zn58–O257": 2.09, "O64–Sn271": 1.96, "O95–Sn271": 2.02, "O131–Sn271": 2.14, "O238–Sn271": 2.09, "O243–Sn271": 1.95}, "broken_bonds_angstrom": {"Zn58–O243": 2.78}}, {"eV_higher": 0.08, "net_spin_moment_mu_B": 0, "new_bonds_angstrom": {"In33–O242": 2.37, "In37–O140": 2.14, "Zn57–O247": 2.11, "Zn60–O64": 2.08, "Zn60–O126": 1.95, "O64–Sn271": 2.0, "O82–Al176": 2.16, "O95–Sn271": 2.2, "O131–Sn271": 2.12, "O238–Sn271": 2.28, "O242–Sn271": 2.04, "O243–Sn271": 1.98}, "broken_bonds_angstrom": {"In23–O140": 3.81, "In30–O242": 4.23, "In37–O242": 2.55, "Zn57–O242": 3.07, "Zn60–O68": 3.45, "Zn60–O129": 3.42, "Zn60–O140": 4.88, "O82–Al149": 2.65}}, {"eV_higher": 0.11, "net_spin_moment_mu_B": 0, "new_bonds_angstrom": {"Zn43–O85": 2.27, "O64–Sn271": 1.95, "O95–Sn271": 2.03, "O131–Sn271": 2.22, "O238–Sn271": 2.15, "O243–Sn271": 1.99, "O245–Sn271": 2.28}, "broken_bonds_angstrom": {"In38–O104": 2.76, "Zn43–O245": 2.83}}, {"eV_higher": 0.39, "net_spin_moment_mu_B": 0, "new_bonds_angstrom": {"Ga18–O129": 2.17, "In33–O242": 2.37, "In37–O140": 2.1, "Zn43–O129": 2.27, "Zn57–O247": 2.11, "Zn60–O126": 2.0, "O64–Sn271": 1.97, "O82–Al176": 2.15, "O131–Sn271": 2.11, "O238–Sn271": 2.35, "O242–Sn271": 2.04, "O243–Sn271": 1.99, "O245–Sn271": 2.18}, "broken_bonds_angstrom": {"In23–O140": 3.49, "In30–O242": 4.12, "Zn43–O245": 2.9, "Zn53–O129": 2.58, "Zn57–O242": 2.82, "Zn60–O129": 3.5, "Zn60–O140": 3.78, "O82–Al149": 2.7}}]}}], "charges_tried_and_not_held": {"HSE06": {"0": "an electron lay in the stack's own empty states, wholly or in part"}, "r²SCAN": {"0": "an electron lay in the stack's own empty states, wholly or in part"}}, "agreement_of_the_functionals": {"formation_energies_of_one_sign": "1 of 1"}, "run_times": ["r²SCAN relaxation in our DFT code (270 atoms): 71 s on 16 vCPUs (AMD EPYC).", "search of the defect's forms with the learned potential PET-MAD, 2 runs (270 atoms): 359 to 453 s each on 16 vCPUs (AMD EPYC).", "r²SCAN single point with a search for lower states in our DFT code (270 atoms): 135 s on 16 vCPUs (AMD EPYC).", "r²SCAN rough single points on the proposed forms in our DFT code, 4 runs (270 atoms): 43 to 382 s each on 16 vCPUs (AMD EPYC 9755, Intel Xeon 6975P-C, Intel Xeon Platinum 8488C).", "r²SCAN relaxation in our DFT code, 12 runs (270 atoms): 12 to 23 s each on one H100.", "relaxations with a learned potential, and not DFT, 2 runs (270 atoms): 12 to 14 s each on one shared H100.", "r²SCAN single point with a search for lower states in our DFT code (270 atoms): 16 s on one H100.", "HSE06 relaxation in our DFT code (270 atoms): 19 s on one H200.", "HSE06 single point with a search for lower states in our DFT code (270 atoms): 35 s on one H200.", "HSE06 relaxation in our DFT code, 5 runs (270 to 540 atoms): 18 to 43 s each on one H100.", "HSE06 single point with a search for lower states in our DFT code (270 atoms): 38 s on one H100.", "HISS single point with a search for lower states in our DFT code, 2 runs (270 atoms): 52 to 63 s each on one H100.", "TASK single point with a search for lower states in our DFT code (270 atoms): 14 s on one H100.", "TASK single point with a search for lower states in our DFT code (270 atoms): 129 s on 16 vCPUs (AMD EPYC).", "HSE06 relaxation in our DFT code (540 atoms): 555 s on 60 vCPUs (Intel Xeon)."]}